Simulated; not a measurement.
{"film": "amorphous In–Sn–Zn oxide (In:Sn:Zn = 4:1:1)", "defect": "an oxygen vacancy", "series": "Oxygen vacancies in amorphous In–Sn–Zn oxide (In:Sn:Zn = 4:1:1), from site to site", "method": "Plane-wave PAW DFT in our DFT code, at the one k-point (¼, ¼, ¼) and at the film's own fixed lattice. r²SCAN found the structures, with the middle of a smooth cutoff at 330 eV in the searches and then at 540 eV. HSE06, DD-PBE0 and HISS are single points at those structures, at 510 eV. DD-PBE0 has 1/ε∞ = 0.248 of exact exchange, by the film's calculated ε∞, and HISS is a double range-separated hybrid. An even number of electrons was relaxed without spin, and then tested for a lower magnetic state in r²SCAN, but in the hybrids only at saddles with a narrow gap. \"HSE06, relaxed\" is no single point, but has each structure converged again in HSE06. At each charge DFT relaxed starting structures about the site, and for a full shell that stayed there a learned potential proposed more. The lowest form at the site was taken, which needn't be the lowest in the cell. Where hops were searched, it then settled, step by step, into any lower minimum that it reaches with its electrons kept, either over less than 0.2 eV or, if that minimum is no hop away, by a way no higher than its lowest hop. Values are for the settled form unless they say otherwise. A vacancy lies at that O site of the perfect film which is left over when all O are matched to those by the least movement, so it can move while trapped electrons stay on some of the same metals. An ionised one often settles at another site, and its main level then includes that move. Annealing, which wasn't done, would let an ionised one find lower sites and the glass close up further about it, and so raise its levels. Where no other start held two electrons, some moved metals or an O by 1 to 3 Å to make room for them, and how fast such a form arises is unknown. A formation energy has the Fermi level at the conduction edge, counts O from ½O₂ and H from ½H₂ at rest, and has Kumagai and Oba's correction for a charge's images. A level (q/q′) is the Fermi level at which those charges tie. Levels are counted from the same method's conduction edge in the perfect cell, with its atoms at rest, so a negative one is in the gap and a positive one in the band. That edge is at Γ, from a 2×2×2 mesh. Electrons that spread over more than a quarter of the atoms are the band's, and give no value. Atoms' shares and charges, lengths and harmonic wavenumbers are r²SCAN's. A free energy adds the ideal gas and three modes for each atom that comes or goes, and no other change in the film's vibrations or edges. To see whether the glass itself had relaxed, each full shell's form was undone, with any missing O put back in the best of up to 25 holes. A form one hop away wasn't, and may include such a gain. It's the end of one of the lowest few hops, and others may end lower. A metal counts as bonded to O and to H within 2.65 and 2.45 Å for In, 2.6 and 2.35 Å for Sn and 2.5 and 2.25 Å for Zn. A bond to O is broken or made if it passes that by 0.15 Å on both sides. Coordinates are in Å from the O, the vacant site, the H or the middle of two H.", "film's_making": "The film is modelled by 6 cubic and periodic cells of 150 atoms, with no surface and no hydrogen of their own. They're fully oxidised (In at +3, Sn at +4, Zn at +2), so no cation dopes them, and they have no carriers. A learned potential cooled each from a melt, at 30 K/ps from 1,900 to 700 K, at no pressure. Its cations began mixed at random, and cells so small can't show whether they would separate. r²SCAN relaxed the cells to zero pressure, though a cube keeps a shear stress, mostly of 1 to 2 GPa, and aged them: it put a vacancy (neutral, and +2) or a proton at each O, or a hydride beside each metal atom, relaxed, undid that and relaxed again, and kept forms that were over 0.04 eV lower with no O–O or metal–metal bond. A wider search can still find lower ones. A sputtered or ALD film isn't made so, and its structure may differ.", "known_errors": "A random sample of defects was repeated, across some tens of amorphous oxides of In or Sn with various other cations. At the same structures, 34 r²SCAN levels differed in VASP by 0.03 eV, and 70 formation energies by 0.05 (root mean squares; 2 and 4% of the gap). From each method's conduction edge, 136 levels lay on average 0.53 eV higher in r²SCAN than in the RPA with G₀W₀'s edge, and 0.38 higher in HSE06 (20 and 14% of G₀W₀'s gap). DD-PBE0's and HISS's differed from the RPA's by 2 and 4% of it (root mean squares), though their gaps are 19 and 23% wider. None of those was a one-electron level, or that of a hydroxyl's own search. The following tests are of the same methods in amorphous In–Ga–Zn oxides, and not in this film. At 34 sites r²SCAN's search was repeated with twice the effort and another seed. Of their 60 forms, 49 kept their energy within 0.05 eV. Seven came out lower, by up to 0.4 eV (about 30% of r²SCAN's gap), and four higher, by up to 0.75. Forms in five compositions were relaxed again in cells eight times as large, in r²SCAN at the lower cutoff and with no new search. Some bare vacancies then gave their electrons to the band, and fell by 0.4 to 1.5 eV (30% of r²SCAN's gap or more), so the small cell can hold forms that a film wouldn't. They were all three neutral ones whose filled level lay within 0.3 eV of the conduction edge, three of 13 from there to 0.7, and seven of nine at +1 within 0.6, but none of 13 deeper forms. With electrons kept at the defect, 39 levels moved by 0.05 eV (root mean square; 4% of that gap), and 81 formation energies by 0.06, but 20 others, in which more than five atoms move over 0.5 Å, by 0.18 (15%). Where the ionised vacancy barely stays at its site, how far it settles depends on the search. ", "lab_check": "Nothing that this method gives for defects in this film has been checked against measurements. Against six measured amorphous oxides with Sn or Mg, HSE06's gaps were on average 31% too narrow, and HISS's and DD-PBE0's 12 and 15% off (root mean squares). What follows is of the same method in oxides of In, Ga and Zn alone. We found no measured thermodynamic level or formation energy of this defect in an amorphous film, so those and their trends with composition are unchecked. In crystalline ZnO, each method makes the vacancy deep, with no stable +1 charge, as is observed. Its filled level's depth there was 32% (1.0 eV) less than its absorption peak's energy in HSE06, which misses our bar of 0.8 eV, and 9 to 11% less in DD-PBE0 and HISS. With no bar set, 53 neutral vacancies' filled levels in amorphous InGaZnO₄ were compared with the mean optical depths of states in two sorts of transistor, which were put down to vacancies only by comparison with DFT. On average HSE06's were 17 and 31% too shallow, DD-PBE0's 36 and 13% too deep, and HISS's within 15%. HSE06's gap of amorphous InGaZnO₄ is 21% under measured ones, and DD-PBE0's and HISS's are 8 to 9% over.", "cell": {"atoms": "In40 Sn10 Zn10 O90", "side_Å": 12.47, "film's_density_g/cm³": 6.72}, "site": "cell 6, site 130 (Sn2Zn2), an O that was chosen at random, apart from its cell's others", "that_O_in_the_perfect_film": {"its_metals_(and_how_many_O_each_has)": "Sn at 2.01 Å (6 O), Zn at 2.10 Å (5 O), Sn at 2.14 Å (6 O), Zn at 2.27 Å (5 O)", "Bader_charge_e": -1.3, "electron's_potential_energy_over_the_mean_at_O_eV": -0.01, "atoms_within_3.5_Å_xyz": "O 0.00 0.00 0.00; Sn 1.21 -0.29 -1.57; Zn -1.84 -0.99 0.23; Sn 0.24 1.11 1.81; Zn -1.26 1.58 -1.03; O -0.95 -0.59 2.30; O -1.35 2.12 0.93; O 0.10 1.19 -2.51; O -2.42 -0.12 -1.53; O 2.73 0.72 -0.64; O 0.07 -1.81 -2.38; O 1.94 0.02 2.29; Zn 2.98 -0.78 0.85; O 2.59 -1.91 -0.83; O 1.42 2.75 1.26; O 0.40 -3.26 0.71"}, "cell's_gap_eV": {"r²SCAN": 1.08, "HSE06": 2.05, "DD-PBE0": 2.72, "HISS": 2.98, "HSE06, relaxed": 2.11}, "calculated_static_permittivity_in_the_correction": 15.4, "charges": [{"charge": "+2", "starting_structures": "29, of which 2 went to another place or bonding", "film's_change": {"furthest_move": "O by 1.31 Å", "move_over_0.5_Å": "2 O", "bonds_broken": "1 In–O", "bonds_made": "1 Sn–O and 1 Zn–O"}, "atoms_within_3.5_Å_xyz": "O 1.57 0.84 -0.07; Sn 1.19 -0.29 -1.64; Sn 0.33 1.16 1.83; O -0.91 -0.63 1.93; Zn -2.13 -1.12 0.21; O -1.26 1.91 0.81; Zn -1.55 1.75 -1.16; O -0.03 1.14 -2.43; O -2.40 -0.20 -1.49; O 0.06 -1.84 -2.32; O 1.93 -0.04 2.44; O 2.62 -1.69 -0.82; O 0.47 -3.13 0.63; Zn 2.93 -1.07 1.12", "formation_energy_eV": {"r²SCAN": 2.31, "HSE06": 2.39, "DD-PBE0": 3.0, "HISS": 3.53, "HSE06, relaxed": 2.44}, "of_which_the_images'_correction_in_r²SCAN_eV": 0.34, "a_lower_form_one_hop_away": {"hop": "the vacancy moves", "barrier_in_r²SCAN_eV": 0.55, "formation_energy_eV": {"r²SCAN": 2.27, "HSE06": 2.29, "DD-PBE0": 2.9, "HISS": 3.41, "HSE06, relaxed": 2.34}}}, {"charge": "+1", "starting_structures": "4, of which 4 gave electrons to the conduction band", "no_form": "r²SCAN found none here, and the hybrids weren't tried."}, {"charge": "0", "starting_structures": "39, of which 9 gave electrons to the conduction band", "trapped_electrons": {"of_the_highest_filled_level": "Sn with 5 O has 26% (and gains 0.92 e)"}, "film's_change": {"furthest_move": "Sn by 0.41 Å", "bonds_broken": "1 In–O", "bonds_made": "1 In–O and 1 Sn–O"}, "atoms_within_3.5_Å_xyz": "Sn 1.03 -0.29 -1.34; Sn 0.28 1.18 1.87; Zn -2.03 -1.02 0.21; O -0.92 -0.60 2.02; O -1.28 1.92 0.81; Zn -1.51 1.78 -1.16; O -0.02 1.22 -2.41; O -2.45 -0.17 -1.51; O 2.84 0.70 -0.61; O 1.95 0.04 2.27; O -0.10 -2.04 -2.31; Zn 2.98 -0.83 0.85; O 0.48 -3.23 0.72; O 1.49 2.77 1.29; O 2.65 -2.00 -0.75", "trapped_electrons'_Kohn–Sham_level_eV": {"r²SCAN": -0.12, "HSE06": -0.54, "DD-PBE0": -1.15, "HISS": -0.95, "HSE06, relaxed": -0.71}, "formation_energy_eV": {"r²SCAN": 3.27, "HSE06": 3.14, "DD-PBE0": 3.16, "HISS": 3.74, "HSE06, relaxed": 3.13}}], "level_(+2/0)_from_the_conduction_edge_eV": {"r²SCAN": 0.48, "HSE06": 0.37, "DD-PBE0": 0.08, "HISS": 0.11, "HSE06, relaxed": 0.35}, "that_level_with_the_lower_forms_one_hop_away_eV": {"r²SCAN": 0.5, "HSE06": 0.42, "DD-PBE0": 0.13, "HISS": 0.17, "HSE06, relaxed": 0.4}, "stable_charge_at_the_conduction_edge,_before_any_hop": {"r²SCAN": "+2", "HSE06": "+2", "DD-PBE0": "+2", "HISS": "+2", "HSE06, relaxed": "+2"}, "those_methods_agree_on_it": true, "notes": ["At charge 0, in r²SCAN, the highest filled level lies over the conduction edge or within 0.3 eV of it, so in a larger cell the band may take its electrons.", "At charge 0, r²SCAN's search found a way under 0.2 eV high on which it gives electrons to the conduction band."], "note_on_the_runs": "A run of rough relaxations has up to four, with the time of all and the steps of the longest.", "run_times": ["rough r²SCAN relaxations of a search, in our DFT code, 25 runs (149 to 150 atoms): 79 to 669 s each on 4 vCPUs (AMD EPYC, AMD EPYC 9755, Intel Xeon).", "relaxations with a learned potential, and not DFT, 2 runs (149 atoms): 6 to 10 s each on one shared H100.", "r²SCAN relaxation and single point, in our DFT code, 3 runs (149 to 150 atoms): 238 to 626 s each on 8 vCPUs (AMD EPYC, AMD EPYC 9755, Intel Xeon).", "single points in HSE06, DD-PBE0, HISS, with the search for lower states, in our DFT code, 3 runs (149 to 150 atoms): 36 to 37 s each on one H100.", "HSE06 relaxation and single point, in our DFT code, 3 runs (149 to 150 atoms): 20 to 22 s each on one H100.", "the molecule O₂ in each method, in our DFT code (2 atoms): 44 s on one H200.", "r²SCAN force constants by finite differences, in our DFT code (150 atoms): 207 s on 8 vCPUs (AMD EPYC 9755).", "single points in r²SCAN, HSE06, DD-PBE0, HISS, with the search for lower states, in our DFT code (150 atoms): 2,553 s on 32 vCPUs (AMD EPYC).", "single points in HSE06, with the search for lower states, in our DFT code (150 atoms): 931 s on 32 vCPUs (AMD EPYC 9755)."]}